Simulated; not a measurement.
{"formula": "VRu", "space_group": "P2/m", "property": "magnetocrystalline anisotropy and orbital moments", "method": {"name": "r²SCAN with spin–orbit coupling, in the projected form, by second variation, summed by tetrahedra", "program": "dft", "known_error": "On 20 ferromagnetic metals in our tests, given their measured structures and orders, it had the measured easy direction for 16 and the anisotropy constant within a factor of two for 10, but another order can reverse its sign. r²SCAN has no unique form for spins that can tilt. On 60 random magnets with small cells, in the DFT code but with smearing, older PAW data and coarser k-meshes, the spin–orbit part in its multicollinear form, which we trust less, differed from the projected form's by a median of 21%, and had the other sign for 6. In the projected form, second variation came within 10% of self-consistent runs for 56 of the 58 of those that had both."}, "notes": ["These values belong to the calculated collinear order, which may well not be the real one, and another order would have others.", "In the calculated order, spins are parallel out to 2.91 Å, and opposed in all of the V2–V2 pairs at 3.32 Å and in none at 3.84 Å. An element's sites are numbered as they come in the structure. The real crystal's pattern can be another.", "The remaining notes are on the crystal's structure and ground state.", "r²SCAN can give a metal moments that are too large, or that the real one lacks, and can choose the wrong order."], "caution": "The crystal's structure or ground state is in some doubt; see the notes after the results.", "values": {"anisotropy_constant_MJ_per_m3": 0.088, "anisotropy_energy_meV_per_magnetic_atom": 0.022, "easy_axis": "[0.78 0 1]", "hard_axis": "b", "direction_is_clear_of_the_k_point_error": true, "orbital_moments_μB": {"spins along [0.78 0 1]": {"V2": 0.001, "Ru2": 0.003}, "spins along [1 0 −0.20]": {"V2": -0.005, "Ru2": 0.003}}}, "structure": {"cell": {"a": 4.305, "b": 2.906, "c": 6.637, "beta": 103.88}, "sites": [["V", "1a", 0, 0, 0], ["V", "2m", 0.3688, 0, 0.6493], ["Ru", "1e", 0.5, 0.5, 0], ["Ru", "2n", 0.1144, 0.5, 0.3134]], "relaxed_in": "r²SCAN", "starting_structure": "a calculated one from the Alexandria database"}, "ground_state": {"method": "r²SCAN", "program": "dft", "energy_above_hull_meV_per_atom": 7, "magnetic_order": "antiferromagnetic"}, "notes_on_the_results": {"notes": ["Spin–orbit coupling is added to the collinear state by second variation. In r²SCAN the spin moments within atomic spheres are V2 ±0.64, Ru2 ±0.07 μB.", "The easiest direction is [0.78 0 1]. Spins along [1 0 −0.20] cost 0.0222 meV per magnetic atom more, and along b, the hardest, 0.0333. The barrier between the first two is K = 0.088 MJ/m³, to within about 0.005 from the k-points and how they are summed.", "In meV per magnetic atom, the energy along [1 0 −0.20] less that along [0.78 0 1] is made of +0.0231 from spin–orbit coupling in second variation with smearing, +0.0008 from removing the smearing and −0.0017 from the dipolar fields between the atoms (without a sample's shape). Half the change in each element's spin–orbit energy is V −0.0026, Ru +0.0257. That splits what two elements cause together equally between them, and would add up to the first part if second order were exact.", "Orbital moments are means over a site's atoms, projected on orthogonalised (Löwdin) atomic orbitals, in second variation, and positive where parallel to the atom's spin.", "The dipolar part is summed over the spin density of the run without spin–orbit coupling. It leaves out each atom's field on itself, taking an atom to be all the points that lie nearest to it.", "In its projected form, r²SCAN sees the spin density only along the direction that is being tested, so a tilt of the spins away from that direction has no exchange field.", "The finest k-mesh has 2,160 points. The directions' energies are summed on it by tetrahedra, which have no smearing but converge more slowly with the k-mesh. The density, the spin and orbital moments and the elements' shares have a Gaussian smearing of 0.1 eV. The PAW data and the cutoff, of 495 eV, are the defaults of the DFT code.", "The anisotropy is for 0 K, and includes the dipolar energy. We haven't tested the orbital moments against measurements. The anisotropy belongs to the distorted crystal, and can be quite different in space group Amm2, with which the relaxation began.", "The remaining notes are on the crystal's structure and ground state.", "The crystal's relaxation began in space group Amm2 with 6 atoms in the primitive cell, and didn't keep that symmetry.", "Against the structure on which the magnetic orders were first compared, the lowest one's relaxation strains the crystal by up to 4.5% and shifts atoms by up to 0.13 Å."]}, "run_times": {"this_property": ["r²SCAN single point (12 atoms, 270 k-points, spin-polarised): 53 s on 8 vCPUs (Intel Xeon).", "NumPy and SciPy, dipolar sum over the spin density: 7 s on 8 vCPUs (Intel Xeon).", "r²SCAN single point with force-theorem magnetic anisotropy, continued from the converged state (12 atoms, 270 k-points, 2,160-point k-mesh for the non-self-consistent bands, spin-polarised): 9.9 min on 8 vCPUs (Intel Xeon).", "Together these used 87 vCPU-minutes."]}}